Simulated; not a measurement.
{"formula": "AlZr3N2", "space_group": "P6_3/mmc", "property": "vacancy", "of": {"defect": "Al vacancy", "charge": 0}, "method": {"name": "r²SCAN supercell, relaxed in a fixed cell", "program": "dft", "known_error": "In 25 pure metals the vacancy's energy was 0.3 eV from the measured one on average and up to 1.1 eV off; no alloy or metallic compound was checked, and of magnetic compounds only two oxides, whose O vacancies were 0.3 and 0.9 eV too high."}, "notes": ["It is in a supercell of 108 atoms that repeats every 9.7 Å.", "In the compound the chemical potential of Al is at most its element's, and wherever it is lower, the vacancy costs less by as much."], "structure": {"cell": {"a": 3.227, "c": 19.819}, "sites": [["Al", "2b", 0, 0, 0.25], ["Zr", "2a", 0, 0, 0], ["Zr", "4f", "1/3", "2/3", 0.1336], ["N", "4f", "1/3", "2/3", 0.566]], "relaxed_in": "r²SCAN", "starting_structure": "a calculated one from the Open Quantum Materials Database"}, "values": {"formation_energy_with_its_atom_put_in_its_element_eV": 3.31, "the_same_with_no_atom_moved_eV": 3.37, "element_as": "fcc Al (space group Fm-3m)", "change_of_net_moment_muB": 0.0}, "ground_state": {"method": "r²SCAN", "program": "dft", "energy_above_hull_meV_per_atom": 46, "magnetic_order": "none"}, "notes_on_the_results": {"notes": ["Relaxing moves the nearest atoms: 6 Zr by 0.01 Å inwards; 6 Al by 0.07 Å outwards.", "A learned potential (PET-OMat) gave DFT its first guess, and found no other low minimum by pushing the atoms around this vacancy."]}, "run_times": {"this_property": ["The learned potential PET-OMat, relaxations of a supercell with a vacancy (107 atoms, 1 defect position): 51 s on 16 vCPUs (AMD EPYC).", "r²SCAN relaxation in a fixed cell, 4 runs (18 k-points): from 53 s (108 atoms, 5 steps) to 2.6 min (107 atoms, spin-polarised, 4 steps) on 16 vCPUs (AMD EPYC), summing to 6.6 min.", "r²SCAN single point, 6 runs (107 atoms, spin-polarised): from 95 s (18 k-points) to 6.1 min (108 k-points) on 16 vCPUs (AMD EPYC), summing to 22 min.", "r²SCAN single point, 2 runs (12 atoms): 5 s (162 k-points) and 39 s (972 k-points) on 4 vCPUs.", "Together these used 7.8 vCPU-hours.", "Its runs, timed or not, include those on the perfect crystal, but not any shared ones behind its element's energy."]}}